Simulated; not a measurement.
{"formula": "C6H17BClN", "space_group": "P2_1", "property": "spin–orbit splittings at the band edges", "method": {"name": "r²SCAN with spin–orbit coupling", "program": "dft", "known_error": "In our tests on 11 semiconductors with no atom heavier than tellurium, r²SCAN's split-off energies were typically 5% under the measured ones (in Carrier and Wei, arXiv:cond-mat/0403409), while its gaps are usually too narrow, and its spin splittings have had only one test against measurement (Sakano et al., arXiv:1205.3005)."}, "notes": ["The bands, and so the gap, were made self-consistent with spin–orbit coupling, with no atom moved.", "Coordinates of k are in the reciprocal axes of the conventional cell.", "The remaining notes are on the crystal's structure and ground state.", "In a crystal of molecules, the gap in r²SCAN+rVV10 was typically 35 to 45% narrower than by G₀W₀ in our tests."], "values": {"r²SCAN_gap_without_the_coupling_eV": 6.32, "r²SCAN_gap_with_the_coupling_eV": 6.32, "valence_top_at": "near k = (0.08, 0, −0.33)", "conduction_bottom_at": "Γ", "valence_spin_splitting_meV": 1, "conduction_spin_splitting_meV": 0, "conduction_spin_splitting_coefficient_α_eV_Å": "under 0.05"}, "structure": {"cell": {"a": 6.027, "b": 10.487, "c": 6.926, "beta": 112.43}, "sites": [["C", "2a", 0.0117, 0, 0.3669], ["C", "2a", 0.0367, 0.9078, 0.5421], ["C", "2a", 0.0489, 0.1254, 0.836], ["C", "2a", 0.2065, 0.8521, 0.9074], ["C", "2a", 0.2643, 0.072, 0.8012], ["C", "2a", 0.4013, 0.8597, 0.1236], ["H", "2a", 0.0527, 0.5931, 0.6073], ["H", "2a", 0.0271, 0.0835, 0.9716], ["H", "2a", 0.0627, 0.8106, 0.4985], ["H", "2a", 0.0328, 0.8803, 0.909], ["H", "2a", 0.1187, 0.6141, 0.2994], ["H", "2a", 0.0797, 0.2273, 0.8683], ["H", "2a", 0.1218, 0.4623, 0.7777], ["H", "2a", 0.1251, 0.4086, 0.4226], ["H", "2a", 0.1794, 0.0126, 0.3445], ["H", "2a", 0.1881, 0.7545, 0.8488], ["H", "2a", 0.2955, 0.1222, 0.676], ["H", "2a", 0.3477, 0.8028, 0.2305], ["H", "2a", 0.3414, 0.4254, 0.114], ["H", "2a", 0.4323, 0.9568, 0.1847], ["H", "2a", 0.4261, 0.0832, 0.9417], ["H", "2a", 0.4298, 0.3216, 0.874], ["H", "2a", 0.4908, 0.4612, 0.421], ["B", "2a", 0.4987, 0.9006, 0.7225], ["N", "2a", 0.2481, 0.9328, 0.7441], ["Cl", "2a", 0.4864, 0.2249, 0.3341]], "relaxed_in": "r²SCAN+rVV10", "starting_structure": "a measured one from the Crystallography Open Database"}, "ground_state": {"method": "r²SCAN+rVV10", "program": "dft", "energy_above_hull_meV_per_atom": 116, "magnetic_order": "none"}, "notes_on_the_results": {"notes": ["Without the coupling, neither edge is a threefold level that lies clear of the other bands, so no split-off energy is given.", "Spins at the valence edge: the band's two branches lie within 1 meV of each other. The edge is a valley away from the k-points at which time reversal makes them meet, so it has no linear coefficient.", "Spins at the conduction edge: the band's two branches lie within 1 meV of each other. Near Γ they have no splitting that is linear in k, or one with a coefficient under 0.05 eV Å.", "The remaining notes are on the crystal's structure and ground state.", "Its volume ends 7% smaller than in the measured structure from which it began. The calculation leaves out thermal and zero-point expansion."]}, "run_times": {"this_property": ["r²SCAN single point, 2 runs (52 atoms): 9 s (32 k-points) and 12 s (90 k-points) on 16 vCPUs.", "r²SCAN single point with band energies, 2 runs (52 atoms, 32 k-points): 16 s (bands at 16 k-points) and 32 s (bands at 69 k-points) on 16 vCPUs (Intel Xeon).", "r²SCAN+SOC single point with band energies (52 atoms, 32 k-points, with a search for the band edges over many further k-points): 2.1 min on 16 vCPUs (Intel Xeon).", "Together these used 52 vCPU-minutes."]}}